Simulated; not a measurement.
{"formula": "AgAlSi3O8", "space_group": "P-1", "property": "elastic stiffness", "method": {"name": "r²SCAN, from the stresses under strains of about 1% with the atoms relaxed, at 0 K", "program": "dft", "known_error": "In our tests of r²SCAN on semiconductors and insulators without moments, the bulk modulus was typically 6% from the measured one (167 crystals), and the shear modulus 4%, mostly too high (57)."}, "notes": ["The constants are the independent ones, in Voigt's notation, with x along a and y in the plane of a and b.", "The first three moduli are a polycrystal's, as Hill's means of Reuss's and Voigt's bounds, and they give the sound speeds and the Debye temperature. The hydrostatic bulk modulus is a single crystal's, in the limit of zero pressure. The minimum conductivity is Cahill's estimate of what vibrations alone would carry in the same solid fully disordered, at high temperature, and isn't the crystal's.", "An elastically stable crystal can still have unstable vibrations.", "The remaining notes are on the crystal's structure and ground state.", "r²SCAN puts Cu's and Ag's filled d levels too high, so such a compound's gap is typically 0.8 to 1.5 eV too narrow, and can close."], "caution": "Some of these results are doubtful; see the notes after them.", "structure": {"cell": {"a": 7.18, "b": 7.504, "c": 7.762, "alpha": 114.36, "beta": 108.44, "gamma": 99.65}, "sites": [["Ag", "2i", 0.1583, 0.2852, 0.2653], ["Al", "2i", 0.2044, 0.8412, 0.1758], ["Si", "2i", 0.24, 0.1877, 0.8182], ["Si", "2i", 0.3094, 0.5874, 0.8043], ["Si", "2i", 0.3629, 0.8064, 0.5649], ["O", "2i", 0.0379, 0.1293, 0.8571], ["O", "2i", 0.1804, 0.703, 0.9202], ["O", "2i", 0.2264, 0.339, 0.7166], ["O", "2i", 0.262, 0.9798, 0.6606], ["O", "2i", 0.2812, 0.7174, 0.3182], ["O", "2i", 0.2783, 0.6095, 0.5969], ["O", "2i", 0.3855, 0.0952, 0.3071], ["O", "2i", 0.4433, 0.3113, 0.0425]], "relaxed_in": "r²SCAN", "starting_structure": "a calculated one from the Materials Project"}, "values": {"bulk_modulus_GPa": 79.4, "shear_modulus_GPa": 28.5, "young_modulus_GPa": 76.5, "poisson_ratio": 0.34, "elastically_stable": true, "elastic_constants_GPa": {"C11": 181, "C12": 57.9, "C13": 37.9, "C22": 160, "C23": 64.9, "C33": 102, "C44": 31.4, "C55": 18.5, "C66": 25.2, "C14": 11.0, "C15": 3.7, "C16": -0.7, "C24": -19.2, "C25": -6.6, "C26": -7.6, "C34": -15.5, "C35": -8.1, "C36": -3.6, "C45": 10.1, "C46": -7.8, "C56": -2.8}, "density_g_per_cm3": 3.4, "hydrostatic_bulk_modulus_GPa": 73.9, "bulk_modulus_bounds_GPa": [73.9, 85.0], "shear_modulus_bounds_GPa": [23.2, 33.9], "universal_anisotropy_index": 2.4, "bulk_over_shear_modulus": 2.78, "young_moduli_along_x_y_z_GPa": [141, 102, 70.3], "linear_compressibilities_along_x_y_z_per_TPa": [2.56, 2.95, 8.02], "longitudinal_sound_speed_km_per_s": 5.88, "transverse_sound_speed_km_per_s": 2.9, "mean_sound_speed_km_per_s": 3.25, "debye_temperature_K": 411, "minimum_lattice_thermal_conductivity_W_per_m_K": 1.2}, "ground_state": {"method": "r²SCAN", "program": "dft", "energy_above_hull_meV_per_atom": 16, "magnetic_order": "none"}, "notes_on_the_results": {"notes": ["The crystal is so anisotropic that its polycrystal's shear modulus, and what follows from that, is only a rough guide."]}, "run_times": {"this_property": ["r²SCAN relaxation in a fixed cell for the elastic constants, 7 runs (26 atoms, 4×4×4 k-mesh): from 80 s (4 steps) to 2.4 min (6 steps) on 4 vCPUs (Intel Xeon), summing to 12 min.", "r²SCAN relaxation in a fixed cell for the elastic constants, 2 runs (26 atoms, 4×4×4 k-mesh): 15 s (5 steps) and 17 s (6 steps) on 16 vCPUs (AMD EPYC).", "r²SCAN relaxation in a fixed cell for the elastic constants, 4 runs (26 atoms, 4×4×4 k-mesh): from 4 s (5 steps) to 4 s (6 steps) on one H100 GPU, summing to 16 s.", "Together these used 56 vCPU-minutes and 16 s of an H100."]}}